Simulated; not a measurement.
{"series": "Core levels after a step on α-cristobalite SiO₂(101) with 4.9 single silanols per nm²: first HfCl₄ binds at O–H and loses Cl as HCl; and in this step HY replaces the grafted group's Cl with Y, releasing HCl", "what_changes": "the molecule HY", "about": "These values are gathered from the members' own records, and the series may have further members that aren't given here. A pair of members is compared in the methods that have both. The methods disagree on it if two put it in opposite orders, each by more than any stated margin, and it's otherwise too close to tell if one is within that margin. Signs are counted likewise. A percentage is null where the mean size is within the margin. Agreement between methods doesn't show that they're right.", "quantities": [{"quantity": "Hf 4f7/2 binding energy from the clean face's vacuum level, in eV", "methods_and_checks": ["Plane-wave PAW DFT in VASP 6.6.1, as the difference of total energies with and without a core hole, corrected on a surface for the hole's periodic images. Each functional takes the same structure, which r²SCAN+rVV10 in our DFT code relaxed, mostly from a learned potential's proposal. Each element's binding energies are tied to one measured line, so the functionals' agreement on their size shows little, and it's their changes between members that test them. The runs have a frozen core, and on our test molecules r²SCAN's 2p shifts of Al, Si, P and S were on average 6 to 7% larger than all-electron PySCF's, by up to 0.6 eV, and some metals' were off by as large a share or more. A small shift whose initial- and final-state parts nearly cancel can be off by a larger one. A member with unlike atoms of an element gives the sort that its note names. Unless the quantity names an element, that atom can be of another element from one member to the next, as the one that binds comes first. Outside metals each face has its own zero, its vacuum level, so a change of binding energy between faces includes that of their potentials, and spectra wouldn't show it as it stands. Members can differ in their site and coverage, and their own records have the known errors."], "members": [{"member": "AcOH", "note": "4f7/2 of Hf in C2H3Cl2HfO2, bonded to 2 O and 2 Cl, and to 2 O of the surface; its sort is unchecked against measurements", "r²SCAN": 23.25, "HSE06": 23.28, "PBEsol": 22.82}, {"member": "HCOOH", "note": "4f7/2 of Hf in CHCl2HfO2, bonded to 2 O and 2 Cl, and to 2 O of the surface; its sort is unchecked against measurements", "r²SCAN": 23.38, "HSE06": 23.41, "PBEsol": 22.95}, {"member": "H₂", "note": "4f7/2 of Hf in Cl2HHf, bonded to H and 2 Cl, and to 2 O of the surface; its sort is unchecked against measurements", "r²SCAN": 22.78, "HSE06": 22.76, "PBEsol": 22.42}, {"member": "H₂O", "note": "4f7/2 of Hf in Cl2HHfO, bonded to O and 2 Cl, and to 2 O of the surface; its sort is unchecked against measurements", "r²SCAN": 23.31, "HSE06": 23.33, "PBEsol": 22.91}, {"member": "H₂O₂", "note": "4f7/2 of Hf in Cl2HHfO2, bonded to 2 O and 2 Cl, and to 2 O of the surface; its sort is unchecked against measurements", "r²SCAN": 23.23, "HSE06": 23.27, "PBEsol": 22.79}, {"member": "H₂S", "note": "4f7/2 of Hf in Cl2HHfS, bonded to 2 Cl and S, and to 2 O of the surface; its sort is unchecked against measurements", "r²SCAN": 22.98, "HSE06": 22.99, "PBEsol": 22.59}, {"member": "H₂Se", "note": "4f7/2 of Hf in Cl2HHfSe, bonded to 2 Cl and Se, and to 2 O of the surface; its sort is unchecked against measurements", "r²SCAN": 22.93, "HSE06": 22.94, "PBEsol": 22.55}, {"member": "MeNH₂", "note": "4f7/2 of Hf in CH4Cl2HfN, bonded to N and 2 Cl, and to 2 O of the surface; its sort is unchecked against measurements", "r²SCAN": 22.85, "HSE06": 22.86, "PBEsol": 22.47}, {"member": "MeOH", "note": "4f7/2 of Hf in CH3Cl2HfO, bonded to O and 2 Cl, and to 2 O of the surface; its sort is unchecked against measurements", "r²SCAN": 22.81, "HSE06": 22.84, "PBEsol": 22.42}, {"member": "Me₂NNH₂", "note": "4f7/2 of Hf in C2H7Cl2HfN2, bonded to 2 N and 2 Cl, and to 2 O of the surface; its sort is unchecked against measurements", "r²SCAN": 22.34, "HSE06": 22.34, "PBEsol": 21.96}, {"member": "NH₃", "note": "4f7/2 of Hf in Cl2H2HfN, bonded to N and 2 Cl, and to 2 O of the surface; its sort is unchecked against measurements", "r²SCAN": 22.98, "HSE06": 22.98, "PBEsol": 22.6}, {"member": "N₂H₄", "note": "4f7/2 of Hf in Cl2H3HfN2, bonded to 2 N and 2 Cl, and to 2 O of the surface; its sort is unchecked against measurements", "r²SCAN": 22.63, "HSE06": 22.64, "PBEsol": 22.23}, {"member": "glycol", "note": "4f7/2 of Hf in C2H5Cl2HfO2, bonded to 2 O and 2 Cl, and to 2 O of the surface; its sort is unchecked against measurements", "r²SCAN": 22.94, "HSE06": 22.97, "PBEsol": 22.53}, {"member": "iPrOH", "note": "4f7/2 of Hf in C3H7Cl2HfO, bonded to O and 2 Cl, and to 2 O of the surface; its sort is unchecked against measurements", "r²SCAN": 22.7, "HSE06": 22.71, "PBEsol": 22.31}, {"member": "tBuOH", "note": "4f7/2 of Hf in C4H9Cl2HfO, bonded to O and 2 Cl, and to 2 O of the surface; its sort is unchecked against measurements", "r²SCAN": 22.75, "HSE06": 22.79, "PBEsol": 22.36}], "agreement": {"margin": 0.1, "all methods": {"on_each_member's_sign": {"agree": 15, "disagree": 0}, "on_each_pair's_order": {"agree": 83, "disagree": 0, "too_close_to_tell": 22}}, "HSE06 against r²SCAN": {"on_each_member's_sign": {"agree": 15, "disagree": 0}, "on_each_pair's_order": {"agree": 83, "disagree": 0, "too_close_to_tell": 22}, "mean_difference": 0.0167, "mean_absolute_difference_as_percent_of_the_mean_size": 0.1, "mean_absolute_difference_in_changes_between_members_as_percent_of_their_mean_size": 5.9}, "PBEsol against r²SCAN": {"on_each_member's_sign": {"agree": 15, "disagree": 0}, "on_each_pair's_order": {"agree": 84, "disagree": 0, "too_close_to_tell": 21}, "mean_difference": -0.397, "mean_absolute_difference_as_percent_of_the_mean_size": 1.7, "mean_absolute_difference_in_changes_between_members_as_percent_of_their_mean_size": 7.7}}}, {"quantity": "Cl 2p3/2 binding energy from the clean face's vacuum level, in eV", "methods_and_checks": ["Plane-wave PAW DFT in VASP 6.6.1, as the difference of total energies with and without a core hole, corrected on a surface for the hole's periodic images. Each functional takes the same structure, which r²SCAN+rVV10 in our DFT code relaxed, mostly from a learned potential's proposal. Each element's binding energies are tied to one measured line, so the functionals' agreement on their size shows little, and it's their changes between members that test them. The runs have a frozen core, and on our test molecules r²SCAN's 2p shifts of Al, Si, P and S were on average 6 to 7% larger than all-electron PySCF's, by up to 0.6 eV, and some metals' were off by as large a share or more. A small shift whose initial- and final-state parts nearly cancel can be off by a larger one. A member with unlike atoms of an element gives the sort that its note names. Unless the quantity names an element, that atom can be of another element from one member to the next, as the one that binds comes first. Outside metals each face has its own zero, its vacuum level, so a change of binding energy between faces includes that of their potentials, and spectra wouldn't show it as it stands. Members can differ in their site and coverage, and their own records have the known errors."], "members": [{"member": "AcOH", "note": "2p3/2 of Cl in C2H3Cl2HfO2, bonded to Hf; its sort is unchecked against measurements", "r²SCAN": 204.74, "HSE06": 204.77, "PBEsol": 204.77}, {"member": "HCOOH", "note": "2p3/2 of Cl in CHCl2HfO2, bonded to Hf; its sort is unchecked against measurements", "r²SCAN": 204.79, "HSE06": 204.81, "PBEsol": 204.82}, {"member": "H₂", "note": "2p3/2 of Cl in Cl2HHf, bonded to Hf; its sort is unchecked against measurements", "r²SCAN": 204.61, "HSE06": 204.64, "PBEsol": 204.66}, {"member": "H₂O", "note": "2p3/2 of Cl in Cl2HHfO, bonded to Hf; its sort is unchecked against measurements", "r²SCAN": 204.92, "HSE06": 204.95, "PBEsol": 204.95}, {"member": "H₂O₂", "note": "2p3/2 of Cl in Cl2HHfO2, bonded to Hf; its sort is unchecked against measurements", "r²SCAN": 204.81, "HSE06": 204.85, "PBEsol": 204.83}, {"member": "H₂S", "note": "2p3/2 of Cl in Cl2HHfS, bonded to Hf; its sort is unchecked against measurements", "r²SCAN": 204.62, "HSE06": 204.65, "PBEsol": 204.67}, {"member": "H₂Se", "note": "2p3/2 of Cl in Cl2HHfSe, bonded to Hf; its sort is unchecked against measurements", "r²SCAN": 204.62, "HSE06": 204.64, "PBEsol": 204.66}, {"member": "MeNH₂", "note": "2p3/2 of Cl in CH4Cl2HfN, bonded to Hf; its sort is unchecked against measurements", "r²SCAN": 204.71, "HSE06": 204.74, "PBEsol": 204.75}, {"member": "MeOH", "note": "2p3/2 of Cl in CH3Cl2HfO, bonded to Hf; the mean of 1 at 204.42 and 1 at 204.80 in r²SCAN; its sort is unchecked against measurements", "r²SCAN": 204.61, "HSE06": 204.65, "PBEsol": 204.63}, {"member": "Me₂NNH₂", "note": "2p3/2 of Cl in C2H7Cl2HfN2, bonded to Hf; its sort is unchecked against measurements", "r²SCAN": 204.59, "HSE06": 204.6, "PBEsol": 204.62}, {"member": "NH₃", "note": "2p3/2 of Cl in Cl2H2HfN, bonded to Hf; its sort is unchecked against measurements", "r²SCAN": 204.77, "HSE06": 204.79, "PBEsol": 204.81}, {"member": "N₂H₄", "note": "2p3/2 of Cl in Cl2H3HfN2, bonded to Hf; its sort is unchecked against measurements", "r²SCAN": 204.47, "HSE06": 204.5, "PBEsol": 204.49}, {"member": "glycol", "note": "2p3/2 of Cl in C2H5Cl2HfO2, bonded to Hf; its sort is unchecked against measurements", "r²SCAN": 204.61, "HSE06": 204.64, "PBEsol": 204.62}, {"member": "iPrOH", "note": "2p3/2 of Cl in C3H7Cl2HfO, bonded to Hf; its sort is unchecked against measurements", "r²SCAN": 204.76, "HSE06": 204.78, "PBEsol": 204.77}, {"member": "tBuOH", "note": "2p3/2 of Cl in C4H9Cl2HfO, bonded to Hf; its sort is unchecked against measurements", "r²SCAN": 204.37, "HSE06": 204.41, "PBEsol": 204.39}], "agreement": {"margin": 0.1, "all methods": {"on_each_member's_sign": {"agree": 15, "disagree": 0}, "on_each_pair's_order": {"agree": 65, "disagree": 0, "too_close_to_tell": 40}}, "HSE06 against r²SCAN": {"on_each_member's_sign": {"agree": 15, "disagree": 0}, "on_each_pair's_order": {"agree": 67, "disagree": 0, "too_close_to_tell": 38}, "mean_difference": 0.028, "mean_absolute_difference_as_percent_of_the_mean_size": 0.0, "mean_absolute_difference_in_changes_between_members_as_percent_of_their_mean_size": 6.0}, "PBEsol against r²SCAN": {"on_each_member's_sign": {"agree": 15, "disagree": 0}, "on_each_pair's_order": {"agree": 67, "disagree": 0, "too_close_to_tell": 38}, "mean_difference": 0.0293, "mean_absolute_difference_as_percent_of_the_mean_size": 0.0, "mean_absolute_difference_in_changes_between_members_as_percent_of_their_mean_size": 9.4}}}, {"quantity": "O 1s binding energy from the clean face's vacuum level, in eV", "methods_and_checks": ["Plane-wave PAW DFT in VASP 6.6.1, as the difference of total energies with and without a core hole, corrected on a surface for the hole's periodic images. Each functional takes the same structure, which r²SCAN+rVV10 in our DFT code relaxed, mostly from a learned potential's proposal. Each element's binding energies are tied to one measured line, so the functionals' agreement on their size shows little, and it's their changes between members that test them. The runs have a frozen core, and on our test molecules r²SCAN's 2p shifts of Al, Si, P and S were on average 6 to 7% larger than all-electron PySCF's, by up to 0.6 eV, and some metals' were off by as large a share or more. A small shift whose initial- and final-state parts nearly cancel can be off by a larger one. A member with unlike atoms of an element gives the sort that its note names. Unless the quantity names an element, that atom can be of another element from one member to the next, as the one that binds comes first. Outside metals each face has its own zero, its vacuum level, so a change of binding energy between faces includes that of their potentials, and spectra wouldn't show it as it stands. Members can differ in their site and coverage, and their own records have the known errors."], "members": [{"member": "AcOH", "note": "1s of O in C2H3Cl2HfO2, bonded to C and Hf; its sort is unchecked against measurements", "r²SCAN": 538.2, "HSE06": 538.23, "PBEsol": 538.2}, {"member": "HCOOH", "note": "1s of O in CHCl2HfO2, bonded to C and Hf; its sort is unchecked against measurements", "r²SCAN": 538.53, "HSE06": 538.55, "PBEsol": 538.53}, {"member": "H₂O", "note": "1s of O in Cl2HHfO, bonded to H and Hf; its sort is unchecked against measurements", "r²SCAN": 538.05, "HSE06": 538.04, "PBEsol": 538.07}, {"member": "H₂O₂", "note": "1s of O in Cl2HHfO2, bonded to O and Hf; its own record has a doubt; its sort is unchecked against measurements. Its energy was slow to settle, probably as electrons drifted into a level that the hole pulls down, so every functional's value may include some or all of that transfer.", "HSE06": 539.27, "PBEsol": 539.25}, {"member": "MeOH", "note": "1s of O in CH3Cl2HfO, bonded to C and Hf; its sort is unchecked against measurements", "r²SCAN": 537.43, "HSE06": 537.41, "PBEsol": 537.54}, {"member": "glycol", "note": "1s of O in C2H5Cl2HfO2, bonded to C and Hf; its sort is unchecked against measurements", "r²SCAN": 537.47, "HSE06": 537.45, "PBEsol": 537.58}, {"member": "iPrOH", "note": "1s of O in C3H7Cl2HfO, bonded to C and Hf; its sort is unchecked against measurements", "r²SCAN": 536.98, "HSE06": 536.95, "PBEsol": 537.11}, {"member": "tBuOH", "note": "1s of O in C4H9Cl2HfO, bonded to C and Hf; its sort is unchecked against measurements", "r²SCAN": 536.91, "HSE06": 536.9, "PBEsol": 537.04}]}, {"quantity": "C 1s binding energy from the clean face's vacuum level, in eV", "methods_and_checks": ["Plane-wave PAW DFT in VASP 6.6.1, as the difference of total energies with and without a core hole, corrected on a surface for the hole's periodic images. Each functional takes the same structure, which r²SCAN+rVV10 in our DFT code relaxed, mostly from a learned potential's proposal. Each element's binding energies are tied to one measured line, so the functionals' agreement on their size shows little, and it's their changes between members that test them. The runs have a frozen core, and on our test molecules r²SCAN's 2p shifts of Al, Si, P and S were on average 6 to 7% larger than all-electron PySCF's, by up to 0.6 eV, and some metals' were off by as large a share or more. A small shift whose initial- and final-state parts nearly cancel can be off by a larger one. A member with unlike atoms of an element gives the sort that its note names. Unless the quantity names an element, that atom can be of another element from one member to the next, as the one that binds comes first. Outside metals each face has its own zero, its vacuum level, so a change of binding energy between faces includes that of their potentials, and spectra wouldn't show it as it stands. Members can differ in their site and coverage, and their own records have the known errors."], "members": [{"member": "AcOH", "note": "1s of C in C2H3Cl2HfO2, bonded to 2 O and C; its own record has a doubt; its sort is unchecked against measurements. Its energy was slow to settle, probably as electrons drifted into a level that the hole pulls down, so every functional's value may include some or all of that transfer.", "HSE06": 295.29, "PBEsol": 294.81}, {"member": "HCOOH", "note": "1s of C in CHCl2HfO2, bonded to H and 2 O; its own record has a doubt; its sort is unchecked against measurements. Its energy was slow to settle, probably as electrons drifted into a level that the hole pulls down, so every functional's value may include some or all of that transfer.", "HSE06": 295.41, "PBEsol": 294.87}, {"member": "MeNH₂", "note": "1s of C in CH4Cl2HfN, bonded to 3 H and N; its sort is unchecked against measurements", "r²SCAN": 291.1, "HSE06": 291.12, "PBEsol": 291.04}, {"member": "MeOH", "note": "1s of C in CH3Cl2HfO, bonded to 3 H and O; its sort is unchecked against measurements", "r²SCAN": 291.99, "HSE06": 292.02, "PBEsol": 291.91}, {"member": "Me₂NNH₂", "note": "1s of C in C2H7Cl2HfN2, bonded to 3 H and N; its sort is unchecked against measurements", "r²SCAN": 290.89, "HSE06": 290.93, "PBEsol": 290.87}, {"member": "glycol", "note": "1s of C in C2H5Cl2HfO2, bonded to 2 H, O and C; its sort is unchecked against measurements", "r²SCAN": 292.56, "HSE06": 292.6, "PBEsol": 292.5}, {"member": "iPrOH", "note": "1s of C in C3H7Cl2HfO, bonded to H, O and 2 C; its sort is unchecked against measurements", "r²SCAN": 291.96, "HSE06": 292.0, "PBEsol": 291.98}, {"member": "tBuOH", "note": "1s of C in C4H9Cl2HfO, bonded to O and 3 C; its sort is unchecked against measurements", "r²SCAN": 292.05, "HSE06": 292.13, "PBEsol": 292.1}]}, {"quantity": "shift from the substrate's own line, of a surface atom that the species has changed, in eV", "methods_and_checks": ["Plane-wave PAW DFT in VASP 6.6.1, as the difference of total energies with and without a core hole, corrected on a surface for the hole's periodic images. Each functional takes the same structure, which r²SCAN+rVV10 in our DFT code relaxed, mostly from a learned potential's proposal. Each element's binding energies are tied to one measured line, so the functionals' agreement on their size shows little, and it's their changes between members that test them. The runs have a frozen core, and on our test molecules r²SCAN's 2p shifts of Al, Si, P and S were on average 6 to 7% larger than all-electron PySCF's, by up to 0.6 eV, and some metals' were off by as large a share or more. A small shift whose initial- and final-state parts nearly cancel can be off by a larger one. A member with unlike atoms of an element gives the sort that its note names. Unless the quantity names an element, that atom can be of another element from one member to the next, as the one that binds comes first. Outside metals each face has its own zero, its vacuum level, so a change of binding energy between faces includes that of their potentials, and spectra wouldn't show it as it stands. Members can differ in their site and coverage, and their own records have the known errors."], "members": [{"member": "AcOH", "note": "1s of surface O bonded to Si, and to Hf of the species; its sort is unchecked against measurements", "r²SCAN": -0.87, "HSE06": -0.88, "PBEsol": -0.82}, {"member": "HCOOH", "note": "1s of surface O bonded to Si, and to Hf of the species; its sort is unchecked against measurements", "r²SCAN": -0.8, "HSE06": -0.8, "PBEsol": -0.74}, {"member": "H₂", "note": "1s of surface O bonded to Si, and to Hf of the species; its sort is unchecked against measurements", "r²SCAN": -0.72, "HSE06": -0.73, "PBEsol": -0.66}, {"member": "H₂O", "note": "1s of surface O bonded to Si, and to Hf of the species; its sort is unchecked against measurements", "r²SCAN": -0.55, "HSE06": -0.54, "PBEsol": -0.5}, {"member": "H₂O₂", "note": "1s of surface O bonded to Si, and to Hf of the species; its sort is unchecked against measurements", "r²SCAN": -0.65, "HSE06": -0.65, "PBEsol": -0.61}, {"member": "H₂S", "note": "1s of surface O bonded to Si, and to Hf of the species; its sort is unchecked against measurements", "r²SCAN": -0.8, "HSE06": -0.8, "PBEsol": -0.75}, {"member": "H₂Se", "note": "1s of surface O bonded to Si, and to Hf of the species; its sort is unchecked against measurements", "r²SCAN": -0.82, "HSE06": -0.81, "PBEsol": -0.77}, {"member": "MeNH₂", "note": "1s of surface O bonded to Si, and to Hf of the species; its sort is unchecked against measurements", "r²SCAN": -0.88, "HSE06": -0.87, "PBEsol": -0.82}, {"member": "MeOH", "note": "1s of surface O bonded to Si, and to Hf of the species; its sort is unchecked against measurements", "r²SCAN": -0.87, "HSE06": -0.86, "PBEsol": -0.82}, {"member": "Me₂NNH₂", "note": "1s of surface O bonded to Si, and to Hf of the species; its sort is unchecked against measurements", "r²SCAN": -1.1, "HSE06": -1.11, "PBEsol": -1.04}, {"member": "NH₃", "note": "1s of surface O bonded to Si, and to Hf of the species; its sort is unchecked against measurements", "r²SCAN": -0.8, "HSE06": -0.8, "PBEsol": -0.75}, {"member": "N₂H₄", "note": "1s of surface O bonded to Si, and to Hf of the species; its sort is unchecked against measurements", "r²SCAN": -1.01, "HSE06": -1.02, "PBEsol": -0.96}, {"member": "glycol", "note": "1s of surface O bonded to Si, and to Hf of the species; its sort is unchecked against measurements", "r²SCAN": -0.92, "HSE06": -0.92, "PBEsol": -0.87}, {"member": "iPrOH", "note": "1s of surface O bonded to Si, and to Hf of the species; its sort is unchecked against measurements", "r²SCAN": -0.93, "HSE06": -0.93, "PBEsol": -0.88}, {"member": "tBuOH", "note": "1s of surface O bonded to Si, and to Hf of the species; its sort is unchecked against measurements", "r²SCAN": -0.86, "HSE06": -0.85, "PBEsol": -0.81}], "agreement": {"margin": 0.1, "all methods": {"on_each_member's_sign": {"agree": 15, "disagree": 0}, "on_each_pair's_order": {"agree": 58, "disagree": 0, "too_close_to_tell": 47}}, "HSE06 against r²SCAN": {"on_each_member's_sign": {"agree": 15, "disagree": 0}, "on_each_pair's_order": {"agree": 58, "disagree": 0, "too_close_to_tell": 47}, "mean_difference": 0.000667, "mean_absolute_difference_as_percent_of_the_mean_size": 0.7, "mean_absolute_difference_in_changes_between_members_as_percent_of_their_mean_size": 5.9}, "PBEsol against r²SCAN": {"on_each_member's_sign": {"agree": 15, "disagree": 0}, "on_each_pair's_order": {"agree": 58, "disagree": 0, "too_close_to_tell": 47}, "mean_difference": 0.052, "mean_absolute_difference_as_percent_of_the_mean_size": 6.2, "mean_absolute_difference_in_changes_between_members_as_percent_of_their_mean_size": 3.6}}}, {"quantity": "N 1s binding energy from the clean face's vacuum level, in eV", "methods_and_checks": ["Plane-wave PAW DFT in VASP 6.6.1, as the difference of total energies with and without a core hole, corrected on a surface for the hole's periodic images. Each functional takes the same structure, which r²SCAN+rVV10 in our DFT code relaxed, mostly from a learned potential's proposal. Each element's binding energies are tied to one measured line, so the functionals' agreement on their size shows little, and it's their changes between members that test them. The runs have a frozen core, and on our test molecules r²SCAN's 2p shifts of Al, Si, P and S were on average 6 to 7% larger than all-electron PySCF's, by up to 0.6 eV, and some metals' were off by as large a share or more. A small shift whose initial- and final-state parts nearly cancel can be off by a larger one. A member with unlike atoms of an element gives the sort that its note names. Unless the quantity names an element, that atom can be of another element from one member to the next, as the one that binds comes first. Outside metals each face has its own zero, its vacuum level, so a change of binding energy between faces includes that of their potentials, and spectra wouldn't show it as it stands. Members can differ in their site and coverage, and their own records have the known errors."], "members": [{"member": "MeNH₂", "note": "1s of N in CH4Cl2HfN, bonded to H, C and Hf; its sort is unchecked against measurements", "r²SCAN": 403.78, "HSE06": 403.82, "PBEsol": 403.88}, {"member": "Me₂NNH₂", "note": "1s of N in C2H7Cl2HfN2, bonded to N, 2 C and Hf; its sort is unchecked against measurements", "r²SCAN": 406.0, "HSE06": 406.08, "PBEsol": 406.16}, {"member": "NH₃", "note": "1s of N in Cl2H2HfN, bonded to 2 H and Hf; its sort is unchecked against measurements", "r²SCAN": 403.9, "HSE06": 403.94, "PBEsol": 403.94}, {"member": "N₂H₄", "note": "1s of N in Cl2H3HfN2, bonded to H, N and Hf; its sort is unchecked against measurements", "r²SCAN": 404.65, "HSE06": 404.71, "PBEsol": 404.74}], "agreement": {"margin": 0.1, "all methods": {"on_each_member's_sign": {"agree": 4, "disagree": 0}, "on_each_pair's_order": {"agree": 5, "disagree": 0, "too_close_to_tell": 1}}, "HSE06 against r²SCAN": {"on_each_member's_sign": {"agree": 4, "disagree": 0}, "on_each_pair's_order": {"agree": 6, "disagree": 0}, "mean_difference": 0.055, "mean_absolute_difference_as_percent_of_the_mean_size": 0.0, "mean_absolute_difference_in_changes_between_members_as_percent_of_their_mean_size": 1.9}, "PBEsol against r²SCAN": {"on_each_member's_sign": {"agree": 4, "disagree": 0}, "on_each_pair's_order": {"agree": 5, "disagree": 0, "too_close_to_tell": 1}, "mean_difference": 0.0975, "mean_absolute_difference_as_percent_of_the_mean_size": 0.0, "mean_absolute_difference_in_changes_between_members_as_percent_of_their_mean_size": 5.0}}}]}